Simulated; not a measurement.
{"formula": "BaNi3S3", "space_group": "P6_3/m", "property": "Bader charges", "method": {"name": "r²SCAN, with Bader's analysis of the density", "program": "our DFT code", "known_error": "In our tests on over 100 crystals, our DFT code's and VASP's mean charges of an element differed by 0.01 e in the median, and by about 0.3 e at most, in perchlorates, where our DFT code's match a calculation with all the electrons."}, "notes": ["A Bader charge is not an oxidation state: in a salt it's usually smaller, and in an alloy it also counts how the atoms share the space.", "Our own script averages the atoms' charges, and gives any maximum of the density on a bond between two like atoms of a non-metal or metalloid to those atoms.", "Electrons between the atoms, as in an electride, count as an atom's unless the density has a maximum there.", "The remaining notes are on the crystal's structure and ground state.", "r²SCAN can give a metal moments that are too large, or that the real one lacks, and can choose the wrong order."], "caution": "The crystal's structure or ground state is in some doubt; see the notes after the results.", "structure": {"cell": {"a": 8.392, "c": 4.137}, "sites": [["Ba", "2c", "1/3", "2/3", 0.25], ["Ni", "6h", 0.0339, 0.2066, 0.25], ["S", "6h", 0.3418, 0.282, 0.25]], "relaxed_in": "r²SCAN", "starting_structure": "a calculated one from the Alexandria database"}, "values": {"mean_charges_e": {"Ba": 1.46, "Ni": 0.47, "S": -0.96}, "mean_basin_volumes_Å3": {"Ba": 25.1, "Ni": 11.0, "S": 22.7}}, "ground_state": {"method": "r²SCAN", "program": "our DFT code", "energy_above_hull_meV_per_atom": 72, "magnetic_order": "antiferromagnetic", "kind_of_order_is_decided_in_this_method": false}, "notes_on_the_results": {"notes": ["The remaining notes are on the crystal's structure and ground state.", "The magnetic order is undecided, since the lowest states are too close to rank with confidence.", "Against the structure on which the magnetic orders were first compared, the lowest one's relaxation strains the crystal by up to 1.3% and shifts atoms by up to 0.06 Å."]}, "run_times": {"this_property": ["Our DFT code, r²SCAN single point with Bader charges (14 atoms, 432 k-points, spin-polarised): 67 s on 16 vCPUs (AMD EPYC)."]}}